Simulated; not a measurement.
{"formula": "Rb2CePuTe4", "space_group": "P2/m", "property": "a calculation that gave no result", "of": {"calculation": "relaxation and ground state"}, "method": {"name": "r²SCAN+rVV10", "program": "dft"}, "structure": {"left_out_as_possibly_compressed": true, "relaxed_in": null, "starting_structure": "a calculated one from the Alexandria database"}, "notes_on_the_results": {"notes": ["The electrons settled in another state when the bands were calculated."]}, "run_times": {"relaxation_and_ground_state": ["The learned potential PET-OMat, first guess at the structure, which DFT may not use (8 atoms): 14 s on 4 vCPUs (AMD EPYC).", "r²SCAN+rVV10 single point, 5 runs (8 atoms, spin-polarised): from 2.0 min (48 k-points, light settings) to 12 min (32 k-points) on 4 vCPUs (Intel Xeon), summing to 27 min.", "r²SCAN+rVV10 single point, 7 runs (spin-polarised): from 81 s (16 atoms, 18 k-points, light settings) to 14 min (16 atoms, 24 k-points, light settings) on 16 vCPUs, summing to 32 min.", "r²SCAN+rVV10 relaxation, with its SCF unconverged, 4 runs (spin-polarised): from 71 s (8 atoms, 140 k-points) to 7.9 min (16 atoms, 36 k-points) on 16 vCPUs, summing to 19 min.", "r²SCAN+rVV10 relaxation, 4 runs (spin-polarised): from 6.3 min (8 atoms, 140 k-points, 7 steps) to 49 min (16 atoms, 36 k-points, 6 steps) on 16 vCPUs (Intel Xeon), summing to 95 min.", "r²SCAN+rVV10 relaxation (16 atoms, 72 k-points, spin-polarised, 5 steps): 12 min on 32 vCPUs (AMD EPYC).", "r²SCAN+rVV10 single point with band energies, 4 runs (16 atoms, 72 k-points, bands at 99 k-points, spin-polarised): 3.0 to 15 min each on 16 vCPUs, summing to 43 min.", "r²SCAN+rVV10 single point with band energies (16 atoms, 72 k-points, bands at 99 k-points, spin-polarised): 14 min on 32 vCPUs (Intel Xeon).", "r²SCAN+rVV10 single point with band energies, with its SCF unconverged (16 atoms, 72 k-points, bands at 99 k-points, spin-polarised): 11 min on 16 vCPUs (Intel Xeon).", "Together these used 69 vCPU-hours."]}}